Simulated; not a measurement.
{"formula": "La2MgFeO6", "space_group": "C2/m", "property": "band gap and magnetic moments under pressure", "method": {"name": "r²SCAN+U (U = 2.5 eV on Fe), from cells of slightly less and more volume with the shape and atoms relaxed, at 0 K", "program": "dft", "known_error": "In our tests of r²SCAN on nine mostly stiff crystals without moments, the gap's dE/d ln V was on average 1.0 eV from the measured one and its dE/dP 7 meV per GPa, though a soft crystal's error per GPa can be many times that, and those tests say nothing of a magnet's slopes."}, "notes": ["The remaining notes are on the crystal's structure and ground state.", "In our tests on oxides, the gap in r²SCAN with a U missed measured ones by 0.5 eV on average, and was about as often too wide as too narrow.", "r²SCAN+U can choose the wrong magnetic order, or give one to a crystal that really has none."], "caution": "Some of these results are doubtful; see the notes after them.", "values": {"gap_slope_with_pressure_meV_per_GPa": -5.5, "gap_slope_with_log_volume_eV": 0.82, "least_direct_gap_slope_with_log_volume_eV": 0.54, "log_moment_slope_with_log_volume": 0.24, "hydrostatic_bulk_modulus_GPa": 149}, "structure": {"cell": {"a": 9.618, "b": 5.406, "c": 5.503, "beta": 123.24}, "sites": [["La", "4i", 0.2472, 0, 0.7437], ["Mg", "2a", 0, 0, 0], ["Fe", "2d", 0, 0.5, 0.5], ["O", "4i", 0.2471, 0, 0.1685], ["O", "8j", 0.0422, 0.2588, 0.3063]], "relaxed_in": "r²SCAN+U (U = 2.5 eV on Fe)", "starting_structure": "a calculated one from the Materials Project"}, "ground_state": {"method": "r²SCAN+U", "program": "dft", "energy_above_hull_meV_per_atom": 15, "band_gap_eV": 1.11, "magnetic_order": "antiferromagnetic"}, "notes_on_the_results": {"notes": ["With 2% less and more volume (steps of 0.02 in ln V), and the shape and atoms relaxed, in the same magnetic order, the pressure changes by +3.12 and −2.82 GPa, which is a bulk modulus of 149 GPa. Each 1% of volume changes a by 0.31%, b by 0.30% and c by 0.28%, and the angles too.", "The r²SCAN+U gap changes by −16 meV when squeezed and by +17 meV when stretched, so dE/d ln V is 0.82 eV and dE/dP is −5.5 meV per GPa.", "The least direct gap changes by −10 meV when squeezed and by +11 meV when stretched, so its dE/d ln V is 0.54 eV and its dE/dP is −3.6 meV per GPa.", "The integral of the spin density's size, which is 0.43 μB per atom, changes by −0.49% when squeezed and by +0.49% when stretched, so d ln m/d ln V is 0.24.", "A slope of under 1 eV in the volume is within the method's error, so even its sign is unsure.", "The remaining notes are on the crystal's structure and ground state.", "The crystal's relaxation began in space group P-1 with 10 atoms in the primitive cell, and ended within 0.03 Å of the higher symmetry of space group C2/m.", "In rougher runs, whose k-points may differ, another magnetic order lies only 1.8 meV per Fe above the one that is given, and has a gap in r²SCAN+U that is about 0.3 eV narrower."]}, "run_times": {"this_property": ["r²SCAN+U relaxation in a fixed cell, 9 runs (20 atoms, 168 k-points, spin-polarised): from 26 s (2 steps) to 80 s (5 steps) on 16 vCPUs (AMD EPYC), summing to 7.1 min.", "r²SCAN+U single point with band energies, 3 runs (20 atoms, 168 k-points, spin-polarised): from 28 s to 34 s (both of those: bands at 69 k-points) on 16 vCPUs (AMD EPYC), summing to 93 s.", "Together these used 2.3 vCPU-hours."]}}